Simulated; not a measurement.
{"formula": "ZrRuP", "space_group": "Pnma", "property": "plasma frequency and Fermi velocity", "method": {"name": "r²SCAN", "program": "The DFT code and BoltzTraP2 26.3.1", "known_error": "In our tests on 28 metals, its plasma frequencies missed the measured ones by 13% in the median and were mostly too high, most of all in the magnets Fe and FeSn, at 1.7 and 2.6 times the measured."}, "notes": ["BoltzTraP2 interpolated the bands from 200 irreducible k-points. The sums over the Fermi surface are at 300 K, without spin–orbit coupling. The plasma frequency is Drude's, unscreened. All electrons are taken to have one mean free path λ, which isn't calculated. Correlations that make electrons heavier are left out."], "caution": "The crystal's structure or ground state is in some doubt; see the notes after the results.", "values": {"plasma_frequency_eV": 2.92, "rms_fermi_velocity_1e5_m_per_s": 2.88, "resistivity_times_mean_free_path_1e-16_ohm_m2": 17.6, "lowest_plasma_frequency_eV": 2.59, "highest_plasma_frequency_eV": 3.35, "resistivity_times_mean_free_path_along_best_axis_1e-16_ohm_m2": 14.4, "resistivity_times_mean_free_path_along_worst_axis_1e-16_ohm_m2": 22.5}, "structure": {"cell": {"a": 6.452, "b": 3.88, "c": 7.315}, "sites": [["Zr", "4c", 0.0214, 0.25, 0.1821], ["Ru", "4c", 0.1506, 0.25, 0.5609], ["P", "4c", 0.2758, 0.25, 0.8796]], "relaxed_in": "r²SCAN", "starting_structure": "a calculated one from the Materials Project"}, "ground_state": {"method": "r²SCAN", "program": "dft", "energy_above_hull_meV_per_atom": 0, "magnetic_order": "none"}, "notes_on_the_results": {"notes": ["The plasma frequency is 3.35 eV along c, 2.76 along b and 2.59 along a, with a root mean square of 2.92.", "The resistivity times λ is 14.4 × 10⁻¹⁶ Ω m² along c, 17.6 along b and 22.5 along a, with a harmonic mean of 17.6.", "The remaining notes are on the crystal's structure and ground state.", "Learned potentials relaxed some other structures of this formula and put them higher, and DFT didn't calculate them, so one may still be lower."]}, "run_times": {"this_property": ["r²SCAN single point with band energies, 3 runs (12 atoms, 240 k-points): from 5 s (bands at 84 k-points) to 24 s (bands at 320 k-points) on 16 vCPUs (AMD EPYC), summing to 36 s.", "BoltzTraP2, band interpolation and Boltzmann transport, 2 runs (12 atoms, 5 bands): 2 s (84 irreducible k-points) and 2 s (200 irreducible k-points) on 4 vCPUs (Intel Xeon).", "Together these used 9.9 vCPU-minutes."]}}